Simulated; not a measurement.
{"formula": "LaS2", "space_group": "Pnma", "property": "lattice thermal conductivity", "of": {"temperature_K": 300}, "method": {"name": "the phonons' Boltzmann equation with three-phonon, four-phonon and isotope scattering, and wave-like tunnelling between branches, on forces from r²SCAN", "program": "The DFT code, phono3py 4.13 and FourPhonon 1.3, with our own scripts for the force constants", "known_error": "In our test of r²SCAN near 300 K on 44 crystals that are bonded in three dimensions, it lay typically 13% above single crystals' measured values and 50% above polycrystals', and one in ten was off by a factor of 2."}, "notes": ["The conductivity is a mean over directions, for the perfect lattice as it is at 0 K, whether or not that survives to this temperature.", "The force constants were fitted to the forces in 58 randomly displaced supercells, with Born charges found by perturbation theory with r²SCAN.", "The strongest bonds set the cubic forces' share, which says little of a loosely held atom.", "The carriers' medians are weighted by the heat that each mode carries, and that of the free path needn't be the product of the other two. These medians follow whichever modes still carry the heat, so more scattering can raise them.", "Branches are counted from the lowest at each wavevector.", "The phonons' mesh has 273 wavevectors, and a listed mode's share of the heat is that of all its equivalent wavevectors together. The modes nearest Γ also stand for the longer waves that the mesh misses, so their shares, and those of the lowest frequencies, depend on the mesh.", "Tunnelling between branches is in the conductivity, and is left out of the shares of the heat and of the medians.", "The grains' walls are taken to scatter every phonon. The values by axis within one grain have the bulk crystal's tunnelling.", "An element's sites are numbered in the order in which the structure lists them.", "Wavevectors q are in the reciprocal axes of the conventional cell."], "structure": {"cell": {"a": 8.183, "b": 16.423, "c": 4.165}, "sites": [["La", "8d", 0.13, 0.1117, 0.216], ["S", "4c", 0.0995, 0.25, 0.6592], ["S", "4c", 0.3939, 0.25, 0.143], ["S", "8d", 0.1255, 0.5672, 0.2378]], "relaxed_in": "r²SCAN", "starting_structure": "a measured one from the Crystallography Open Database"}, "values": {"conductivity_W_per_m_K": 2.8, "conductivity_by_axis_W_per_m_K": {"a": 3.1, "b": 2.3, "c": 3.1}, "isotopically_pure_conductivity_W_per_m_K": 2.9, "conductivity_in_100_nm_grains_W_per_m_K": 2.1, "conductivity_by_axis_within_one_100_nm_grain_W_per_m_K": {"a": 2.2, "b": 1.6, "c": 2.4}, "frequency_below_which_heat_is_carried_in_100_nm_grains_cm-1": {"50%": 65, "90%": 144}, "percent_of_heat_by_the_lowest_three_branches_in_100_nm_grains": 40, "lattice_thermal_diffusivity_mm2_per_s": 1.7, "isochoric_heat_capacity_MJ_per_m3_K": 1.64, "heat_carriers": {"median_free_path_nm": 22, "median_speed_km_per_s": 2.6, "median_lifetime_ps": 8.7, "percent_of_heat_capacity_that_carries_half_the_heat": 1.1}, "frequency_below_which_heat_is_carried_cm-1": {"50%": 53, "90%": 131}, "percent_of_heat_by_frequency_cm-1": {"0 to 40": 33, "40 to 60": 23, "60 to 80": 15, "80 to 100": 10, "100 to 120": 6, "120 to 140": 5, "140 to 160": 2, "160 to 180": 1, "180 to 200": 1, "over 200": 4}, "percent_of_heat_by_branch": {"1": 17, "2": 20, "3": 13, "4": 6, "5": 11, "6": 2, "7 to 72": 31}, "modes_that_carry_the_most_heat": [{"branch": 3, "at": "q = (1/7, 0, 0)", "equivalent_wavevectors": 2, "frequency_cm-1": 30, "speed_km_per_s": 5.0, "lifetime_ps": 42, "percent_of_heat": 3.6}, {"branch": 3, "at": "q = (0, 0, 1/13)", "equivalent_wavevectors": 2, "frequency_cm-1": 30, "speed_km_per_s": 4.8, "lifetime_ps": 31, "percent_of_heat": 2.6}, {"branch": 5, "at": "q = (0, 1/3, 1/13)", "equivalent_wavevectors": 4, "frequency_cm-1": 46, "speed_km_per_s": 4.8, "lifetime_ps": 15, "percent_of_heat": 2.4}, {"branch": 2, "at": "q = (1/7, 0, 1/13)", "equivalent_wavevectors": 4, "frequency_cm-1": 24, "speed_km_per_s": 2.9, "lifetime_ps": 48, "percent_of_heat": 2.4}, {"branch": 2, "at": "q = (1/7, 1/3, 0)", "equivalent_wavevectors": 4, "frequency_cm-1": 28, "speed_km_per_s": 3.0, "lifetime_ps": 36, "percent_of_heat": 2.3}, {"branch": 5, "at": "q = (1/7, 1/3, 0)", "equivalent_wavevectors": 4, "frequency_cm-1": 45, "speed_km_per_s": 4.4, "lifetime_ps": 17, "percent_of_heat": 2.2}, {"branch": 1, "at": "q = (1/7, 1/3, 1/13)", "equivalent_wavevectors": 8, "frequency_cm-1": 30, "speed_km_per_s": 2.7, "lifetime_ps": 25, "percent_of_heat": 2.1}, {"branch": 5, "at": "q = (1/7, 1/3, 1/13)", "equivalent_wavevectors": 8, "frequency_cm-1": 53, "speed_km_per_s": 4.4, "lifetime_ps": 9.0, "percent_of_heat": 2.1}], "heat_capacity_weighted_anharmonic_linewidth_percent_of_frequency": 1.7, "cubic_forces_at_classical_thermal_displacements_percent_of_harmonic": 17, "four_phonon_percent_of_heat_carrying_phonons_scattering": 5, "tunnelling_percent_of_conductivity": 7}, "ground_state": {"method": "r²SCAN", "program": "dft", "energy_above_hull_meV_per_atom": 0, "magnetic_order": "none"}, "notes_on_the_results": {"notes": ["The conductivity would be 5% higher without four-phonon scattering, and unchanged in the relaxation-time approximation.", "Our own correction for the longest sound waves, which phono3py's mesh samples poorly, gives 12% of the conductivity.", "Tunnelling isn't calculated again for the mean values without four-phonon scattering, with one isotope of each element and in grains, but is held at 0.20 W/(m K).", "By the fitted force constants, the lowest optical mode at Γ is 46 cm⁻¹, moving the atoms mostly along c, with 83% of its kinetic energy on La and 17% on S (16% on S3); and the lowest mode of the waves that double the cell, at q = (0, 1/2, 0), is 27 cm⁻¹, moving the atoms mostly along c, with 71% of its kinetic energy on La and 29% on S (15% on S3). Under 40 cm⁻¹ the fit can be off by tens of cm⁻¹, and can hide a weak instability.", "A separate calculation of its harmonic spectrum, by frozen waves, found no imaginary mode at its own wavevectors.", "The remaining notes are on the crystal's structure and ground state.", "At its size, the gap in r²SCAN is typically 20 to 40% too narrow, by our tests, and can be under half the real one."]}, "run_times": {"this_property": ["Drawing of randomly displaced supercells: 2 s on 4 vCPUs (AMD EPYC).", "r²SCAN single point, 62 runs: from 13 s (72 atoms, 4 k-points) to 94 s (120 atoms, 2×2×2 k-mesh) on 16 vCPUs, summing to 31 min.", "r²SCAN DFPT permittivity and Born charges with their ground state (24 atoms, 40 k-points, further k-points of its own for the field's response): 1.9 min on 16 vCPUs (AMD EPYC).", "phono3py and FourPhonon, phonon Boltzmann transport with three-phonon scattering and randomly sampled four-phonon processes, after a fit of force constants to given forces (24 atoms, 273 three-phonon q-points): 5.4 min on 16 vCPUs (AMD EPYC).", "Together these used 10 vCPU-hours."]}}